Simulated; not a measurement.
{"formula": "MgMn6(PO4)6", "space_group": "P1", "property": "band gap", "method": {"name": "HSE06, without phonons or spin–orbit coupling", "program": "dft", "known_error": "In our tests on 44 magnetic insulators of 3d metals, HSE06 missed the measured gap, mostly an edge of absorption, by 0.7 eV on average, and was usually too wide."}, "notes": ["Whether the gap is direct is judged in the zone of the magnetic cell, which is twice as large as the crystal's primitive cell and folds its bands.", "The remaining notes are on the crystal's structure and ground state.", "r²SCAN+U can choose the wrong magnetic order, or give one to a crystal that really has none."], "caution": "The crystal's structure or ground state is in some doubt; see the notes after the results.", "structure": {"cell": {"a": 8.017, "b": 8.258, "c": 8.918, "alpha": 104.33, "beta": 112.2, "gamma": 104.51}, "sites": [["Mg", "1a", 0.0416, 0.0024, 0.0441], ["Mn", "1a", 0.0624, 0.6129, 0.8865], ["Mn", "1a", 0.0986, 0.159, 0.7092], ["Mn", "1a", 0.4439, 0.3363, 0.3602], ["Mn", "1a", 0.4563, 0.9448, 0.6091], ["Mn", "1a", 0.5892, 0.8119, 0.0467], ["Mn", "1a", 0.8883, 0.5212, 0.2192], ["P", "1a", 0.1232, 0.7522, 0.5725], ["P", "1a", 0.3963, 0.987, 0.244], ["P", "1a", 0.4609, 0.481, 0.0591], ["P", "1a", 0.6583, 0.7121, 0.7074], ["P", "1a", 0.8632, 0.2618, 0.8638], ["P", "1a", 0.966, 0.1805, 0.3036], ["O", "1a", 0.1439, 0.686, 0.717], ["O", "1a", 0.1501, 0.2324, 0.2805], ["O", "1a", 0.1907, 0.8382, 0.1371], ["O", "1a", 0.2253, 0.9636, 0.6481], ["O", "1a", 0.2428, 0.7058, 0.475], ["O", "1a", 0.3772, 0.1329, 0.1609], ["O", "1a", 0.3654, 0.2973, 0.9176], ["O", "1a", 0.4464, 0.0909, 0.4342], ["O", "1a", 0.4694, 0.4889, 0.2356], ["O", "1a", 0.5618, -0.0685, 0.2403], ["O", "1a", 0.3626, 0.6102, -0.0046], ["O", "1a", 0.5706, 0.5116, 0.5874], ["O", "1a", 0.5469, 0.7464, 0.8129], ["O", "1a", 0.6388, 0.836, 0.6022], ["O", "1a", 0.647, 0.1612, 0.8016], ["O", "1a", 0.6728, 0.5841, 0.0901], ["O", "1a", 0.8726, 0.7622, 0.8365], ["O", "1a", 0.8353, -0.0012, 0.1324], ["O", "1a", 0.8716, 0.3201, 0.2874], ["O", "1a", 0.9139, 0.3359, 0.7382], ["O", "1a", 0.9111, 0.6789, 0.4271], ["O", "1a", 0.9387, 0.4373, 0.0294], ["O", "1a", 0.9942, 0.1431, 0.4644], ["O", "1a", 0.9821, 0.1432, 0.8991]], "relaxed_in": "r²SCAN+U (U = 1.7 eV on Mn)", "starting_structure": "a calculated one from the Materials Project"}, "values": {"band_gap_eV": 1.91, "gap_type": "direct", "least_direct_gap_eV": 1.91, "sizes_of_the_largest_moments_within_atomic_spheres_μB": {"Mn": 4.12}}, "ground_state": {"method": "r²SCAN+U", "program": "dft", "energy_above_hull_meV_per_atom": 94, "band_gap_eV": 0.87, "magnetic_order": "antiferromagnetic"}, "notes_on_the_results": {"notes": ["The remaining notes are on the crystal's structure and ground state.", "The crystal's relaxation moved far from the starting structure."]}, "run_times": {"this_property": ["HSE06 single point with band energies (74 atoms, 4 k-points, bands at 5 k-points, spin-polarised): 2.8 min on 32 vCPUs (Intel Xeon)."]}}